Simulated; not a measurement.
{"formula": "Cs2RbAg2F7", "space_group": "I4/mmm", "property": "optical response and colour of a metal", "method": {"name": "r²SCAN", "program": "dft", "known_error": "In our tests on 21 metals, its reflectance near 633 nm missed the measured one by 4 percentage points in the median, but by 19 to 28 in copper, TiN and AuAl₂, and in an earlier test by 38 in VN."}, "notes": ["The spectrum is that of independent particles, without local fields or spin–orbit coupling. The free electrons' damping isn't calculated, but taken as 0.1 eV. The transitions between bands are smeared by 0.1 eV, and their lifetimes, which would smooth peaks and dips, are left out.", "A reflectance is a flat surface's at normal incidence, and the colour is that of its mirror reflection in daylight. They and ε are means over polarisations. The film is free-standing and has that mean ε, and the sunlight is AM1.5G. The sphere is far smaller than the wavelength, and a value for a range is a mean over photon energy.", "These are the figures of the magnetic order that is given, and can change much with that order. The plasma energy and colour can be far off if the moments are false.", "The lowest plasmon is taken as the first energy at which ε₁ rises through zero with an ε₂ under 2, or under 5 if that zero is sharp. The strongest peak of energy loss can lie far higher.", "The remaining notes are on the crystal's structure and ground state.", "Without a U, r²SCAN can turn an insulating oxide or halide with moments into a metal.", "r²SCAN can give a metal moments that are too large, or that the real one lacks, and can choose the wrong order."], "caution": "Some of these results are doubtful; see the notes after them.", "values": {"unscreened_plasma_energy_of_free_electrons_eV": 2.2, "least_unscreened_plasma_energy_over_polarisations_eV": 0.06, "polarisation_of_plasmon_and_onset": "across c", "lowest_plasmon_eV": 2.02, "interband_onset_eV": null, "width_of_clear_window_above_plasmon_eV": 7.2, "reflectance_percent": {"450 nm": 0, "550 nm": 10, "633 nm": 44, "650 nm": 51}, "permittivity_at_633_nm": {"ε1": -0.38, "ε2": 0.46}, "interband_ε2": {"0.5 eV": 6.3, "0.75 eV": 15, "1 eV": 6.9, "1.25 eV": 3.1, "1.5 eV": 0.97, "2 eV": 0.37, "3 eV": 0.07, "5 eV": 0.02}, "plasmonic_quality_−ε1/ε2_at_633_nm": 0.84, "colour_CIELAB": {"L*": 45, "a*": 33, "b*": 71, "C*": 78}, "sunlight_absorbed_by_an_opaque_piece_percent": 54, "daylight_through_a_10_nm_film_percent": 97, "width_of_hyperbolic_range_eV": 0.37, "absorption_of_a_small_sphere_in_water_um2_per_um3": {"400 to 700 nm": 4.6, "700 to 1350 nm": 43}, "mean_interband_ε2_from_800_to_2500_nm": 6.4}, "structure": {"cell": {"a": 4.417, "c": 23.106}, "sites": [["Cs", "4e", 0, 0, 0.1828], ["Rb", "2a", 0, 0, 0], ["Ag", "4e", 0, 0, 0.4076], ["F", "2b", 0, 0, 0.5], ["F", "4e", 0, 0, 0.3128], ["F", "8g", 0, 0.5, 0.0893]], "relaxed_in": "r²SCAN", "starting_structure": "a calculated one from the Alexandria database"}, "ground_state": {"method": "r²SCAN", "program": "dft", "energy_above_hull_meV_per_atom": 8, "magnetic_order": "antiferromagnetic", "kind_of_order_is_decided_in_this_method": false}, "notes_on_the_results": {"notes": ["The free electrons' plasma energy is 2.20 eV (2.7 across c and 0.1 along c). The plasmon is given for light polarised across c, where the crystal conducts best. With the transitions between bands, the lowest plasmon lies at 2.02 eV, where that polarisation's ε₁ rises through zero and ε₂, with the free electrons' part, is 0.23. By axis, the lowest plasmons are: 2.02 eV across c and 2.29 eV (a zero at 0.92 eV is too damped) along c.", "Up to 8 eV, the mean ε₂ of the transitions between bands has local peaks of 15 at 0.8 eV, 0.34 at 4.3 eV and 0.75 at 7.5 eV. For light polarised across c, the ε₂ of the transitions between bands is already over 1 at 0.3 eV, the lowest energy that is looked at, so no onset is given. But it falls under 1 higher up. Counting only energies below 5 eV, it stays there longest from 1.12 eV, and that stretch ends at 9.22 eV. It stays under 1 from the plasmon up to 9.22 eV, which is a clear window of 7.20 eV.", "At 633 nm, depending on the polarisation, it reflects 45% across c and 42% along c, a contrast of 3 points.", "Between 0.5 and 5 eV, a small sphere of it in water absorbs with its most prominent peak at 1.32 eV, where its cross-section for each volume is 114 μm² per μm³ and ε is −3.4 + 0.85i for the polarisation that absorbs most. The sphere's plasmon needs ε₁ near −3.5 and a small ε₂.", "From 0.3 eV, the lowest energy that is looked at, to 0.67 eV the crystal is hyperbolic: ε₁ is negative for one polarisation and positive for another, and in both larger in size than ε₂. The loss matters least at 0.60 eV, where ε is −19 + 8.7i across c and 29 + 13i along c. Its upper end is set by the positive ε₁, and just beyond it ε is 27 + 29i along c.", "Along the direction that has next to no free electrons, ε₁ is negative near 1.4 eV, just above a strong transition between bands. Local fields would move that resonance up, and its lifetime, which the smearing here gives no far tail, would weaken it. So a contrast, a colour or a hyperbolic range that rests on it is unreliable.", "The remaining notes are on the crystal's structure and ground state.", "The magnetic order is undecided, since the lowest states are too close to rank with confidence."]}, "run_times": {"this_property": ["r²SCAN single point with independent-particle optics (12 atoms, 576 k-points, 124 bands, k·p interpolation between the k-points, spin-polarised): 60 s on 16 vCPUs (AMD EPYC)."]}}